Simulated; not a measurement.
{"formula": "Cu(NO3)2", "space_group": "P-1", "property": "magnetic ordering temperature, exchange couplings and magnons", "method": {"name": "r²SCAN+U+rVV10 (U = 3 eV on Cu) fit to collinear orders' energies, with a classical Monte Carlo", "program": "The DFT code and UppASD 6.0.2", "known_error": "Our tests had too few crystals with such spins to give its error."}, "notes": ["These values belong to the calculated collinear order, which may well not be the real one, and another order would have others.", "The couplings are from the energies of collinear orders, with the relaxed crystal held. 34 runs were made, in cells of up to 36 atoms. The k-meshes have 24 to 60 points.", "Without a U, this fit gave KCuF₃ five times its measured temperature, so with spins on Cu its temperatures may be far too high.", "The model leaves out anisotropy, which can hold a collinear order against a small gain.", "The Curie–Weiss temperature is much rougher than an ordering temperature, and can have the wrong sign where couplings compete.", "A coupling's neighbours are the number of such pairs that an atom of its first site has, on average.", "With the same couplings, quantum spins S would have mean-field and Curie–Weiss temperatures (S + 1)/S times as large as these classical ones.", "With a U the couplings and magnons may still be too strong. Classical spins order too low, which can hide that in the temperature.", "The remaining notes are on the crystal's structure and ground state.", "In our tests on ten oxides and oxychlorides of divalent Cu, the gap in r²SCAN with a U missed measured ones by 0.4 eV on average, and was from 1.0 too narrow to 0.4 too wide.", "r²SCAN+U+rVV10 can choose the wrong magnetic order, or give one to a crystal that really has none."], "caution": "Some of these results are doubtful; see the notes after them.", "values": {"curie_temperature_K": null, "mean_field_temperature_K": null, "curie_weiss_temperature_K": 18, "model_keeps_the_order": false, "magnon_bandwidth_meV": null, "mean_spins_with_what_they_induce_μB": {"Cu": 1.0}, "chief_couplings": [{"pair": "Cu–Cu", "distance_Å": 4.53, "neighbours": 2, "J_meV": 2.53}, {"pair": "Cu–Cu", "distance_Å": 4.75, "neighbours": 2, "J_meV": -0.03}, {"pair": "Cu–Cu", "distance_Å": 4.79, "neighbours": 2, "J_meV": -0.03}, {"pair": "Cu–Cu", "distance_Å": 6.68, "neighbours": 2, "J_meV": -0.03}, {"pair": "Cu–Cu", "distance_Å": 7.96, "neighbours": 2, "J_meV": 0.01}, {"pair": "Cu–Cu", "distance_Å": 8.03, "neighbours": 2, "J_meV": 0.0}, {"pair": "Cu–Cu", "distance_Å": 9.07, "neighbours": 2, "J_meV": -0.1}]}, "structure": {"cell": {"a": 4.533, "b": 4.754, "c": 4.948, "alpha": 93.4, "beta": 90.54, "gamma": 117.91}, "sites": [["Cu", "1a", 0, 0, 0], ["N", "2i", 0.3401, 0.6726, 0.7631], ["O", "2i", 0.0659, 0.6823, 0.766], ["O", "2i", 0.3412, 0.415, 0.7476], ["O", "2i", 0.3917, 0.066, 0.2295]], "relaxed_in": "r²SCAN+U+rVV10 (U = 3 eV on Cu)", "starting_structure": "a calculated one from the Alexandria database"}, "ground_state": {"method": "r²SCAN+U+rVV10", "program": "dft", "energy_above_hull_meV_per_atom": 8, "magnetic_order": "ferromagnetic", "kind_of_order_is_decided_in_this_method": false}, "notes_on_the_results": {"notes": ["They are fitted to E = −Σ J e·e over pairs of unit vectors, so a positive J favours parallel spins. There are 14 couplings, out to 9.1 Å, which take in those of longer bonds. Of the couplings, 7 are too small to tell from none, and taken as none. The fit misses the energies by 0.00 meV per spin, where those energies span 5.2 meV per spin. One of the orders lies 0.16 meV per spin below the calculated order.", "All of one atom's couplings add up to: Cu +4.70 meV.", "Cooled in UppASD, the model ends in another collinear order, 0.16 meV per spin below this order. That gain is 6.4% of the cooled state's energy. In that state the Cu–Cu pairs at 4.75 Å that are parallel in this order have a mean cosine of −1.00, and the Cu–Cu pairs at 6.68 Å that are parallel in this order have a mean cosine of −1.00.", "In a classical Monte Carlo (UppASD) the cooled state orders at 4.5 K, against 19 K in mean field. Since that state isn't the collinear order that was calculated, neither of its temperatures is given as a value. In one direction its order has next to no stiffness, since its layers or chains are hardly coupled or since couplings cancel, and a lone layer or chain of such spins never quite orders. So the Monte Carlo's figure is only an estimate: the temperature at which the order spreads across the finite sample that was simulated, or across one of its layers. Whether and where the real crystal orders would depend on its anisotropy and on quantum fluctuations, which are left out.", "The remaining notes are on the crystal's structure and ground state.", "The crystal lies 8 meV per atom above another structure of this formula, one from the Materials Project in space group Pmn2_1.", "The magnetic order is undecided, since the lowest states are too close to rank with confidence.", "The gap depends on the order: in r²SCAN+U+rVV10 and on the same k-points, another state, with opposed spins and no net moment, has a gap that is 0.10 eV wider."]}, "run_times": {"this_property": ["r²SCAN+U+rVV10 single point, 34 runs (spin-polarised): from 7 s (18 atoms, 60 k-points) to 19 s (36 atoms, 30 k-points) on 16 vCPUs, summing to 7.1 min.", "UppASD, classical Heisenberg Monte Carlo temperature scan with the model's ground state (1 spin and 7 couplings per cell, supercells of some thousands of spins): 41 s on 16 vCPUs (AMD EPYC).", "Together these used 2.1 vCPU-hours."]}}